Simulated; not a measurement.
{"formula": "RbAg2Br2Cl", "space_group": "P2_1/m", "property": "band gap", "method": {"name": "HSE06, without phonons or spin–orbit coupling, but for the values that name the coupling", "program": "dft", "known_error": "In our tests on 80 compounds of Cu or Ag, HSE06 missed the measured gap by 0.35 eV on average, and was usually too narrow."}, "notes": ["HSE06's band edges were sought on its k-mesh, at points where the ground state's bands lie at or near their edges, and where its own levels pointed to a narrower gap. So a place that symmetry doesn't fix is usually taken from those bands, and is only rough.", "Coordinates of k are in the reciprocal axes of the conventional cell."], "values": {"band_gap_eV": 2.97, "gap_type": "indirect", "valence_top_at": "near k = (0.5, 0.2, 0)", "conduction_bottom_at": "Γ", "least_direct_gap_eV": 3.04, "least_direct_gap_at": "Γ", "band_gap_with_spin_orbit_eV": 2.94}, "structure": {"cell": {"a": 7.54, "b": 5.822, "c": 8.255, "beta": 107.24}, "sites": [["Rb", "2e", 0.132, 0.25, 0.3291], ["Ag", "4f", 0.4042, 0.002, 0.8225], ["Br", "2e", 0.6207, 0.25, 0.4492], ["Br", "2e", 0.7275, 0.25, 0.9368], ["Cl", "2e", 0.1029, 0.25, 0.7264]], "relaxed_in": "r²SCAN+rVV10", "starting_structure": "a calculated one, made by putting other elements into a structure from the Materials Project or the Crystallography Open Database and relaxing it with the learned potential PET-OMat"}, "ground_state": {"method": "r²SCAN+rVV10", "program": "dft", "energy_above_hull_meV_per_atom": 47, "band_gap_eV": 2.13, "magnetic_order": "none"}, "notes_on_the_results": {"notes": ["The gap with spin–orbit coupling is HSE06's, less the 0.03 eV that the coupling takes from the gap in r²SCAN on this structure."]}, "run_times": {"this_property": ["HSE06 single point with band energies (12 atoms, 24 k-points, bands at 5 k-points): 18 s on 16 vCPUs (Intel Xeon).", "r²SCAN single point, 2 runs (12 atoms): 10 s (24 k-points) and 11 s (120 k-points) on 4 vCPUs.", "r²SCAN single point with band energies (12 atoms, 24 k-points, bands at 85 k-points): 9 s on 16 vCPUs (Intel Xeon).", "r²SCAN single point with band energies (12 atoms, 24 k-points, bands at 28 k-points): 11 s on 4 vCPUs (AMD EPYC).", "r²SCAN+SOC single point with band energies (12 atoms, 24 k-points, with a search for the band edges over many further k-points): 13 s on 16 vCPUs (Intel Xeon).", "Together these used 13 vCPU-minutes.", "Of these, the runs added for a study of the band edges with spin–orbit coupling (methods run: r²SCAN, r²SCAN+SOC) used 8.0 vCPU-minutes.", "A calculation may also rest on runs that weren't added for it."]}}